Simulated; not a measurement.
{"formula": "Sc3PSe2", "space_group": "C2/m", "property": "optical response and colour of a metal", "method": {"name": "r²SCAN", "program": "dft", "known_error": "In our tests on 21 metals, its reflectance near 633 nm missed the measured one by 4 percentage points in the median, but by 19 to 28 in copper, TiN and AuAl₂, and in an earlier test by 38 in VN."}, "notes": ["The spectrum is that of independent particles, without local fields or spin–orbit coupling. The free electrons' damping isn't calculated, but taken as 0.1 eV. The transitions between bands are smeared by 0.1 eV, and their lifetimes, which would smooth peaks and dips, are left out.", "A reflectance is a flat surface's at normal incidence, and the colour is that of its mirror reflection in daylight. They and ε are means over polarisations. The film is free-standing and has that mean ε, and the sunlight is AM1.5G. The sphere is far smaller than the wavelength, and a value for a range is a mean over photon energy. The dip is the lowest clear local minimum from 390 to 750 nm, and its place is only rough.", "The lowest plasmon is taken as the first energy at which ε₁ rises through zero with an ε₂ under 2, or under 5 if that zero is sharp. The strongest peak of energy loss can lie far higher. Over 8 eV ε₁ often grazes zero, so the plasmon can be many eV wide, and another zero could have counted. Its energy hasn't been tested against measurement."], "structure": {"cell": {"a": 6.616, "b": 11.453, "c": 6.678, "beta": 109.31}, "sites": [["Sc", "4i", 0.2742, 0, 0.7706], ["Sc", "8j", 0.2477, 0.3249, 0.7705], ["P", "4g", 0, 0.3329, 0], ["Se", "2a", 0, 0, 0], ["Se", "2d", 0, 0.5, 0.5], ["Se", "4h", 0, 0.1629, 0.5]], "relaxed_in": "r²SCAN", "starting_structure": "a calculated one from the Alexandria database"}, "values": {"unscreened_plasma_energy_of_free_electrons_eV": 3.71, "least_unscreened_plasma_energy_over_polarisations_eV": 3.16, "polarisation_of_plasmon_and_onset": "in the direction in which the crystal conducts best", "lowest_plasmon_eV": 18.23, "interband_onset_eV": null, "reflectance_percent": {"450 nm": 24, "550 nm": 19, "633 nm": 19, "650 nm": 21}, "permittivity_at_633_nm": {"ε1": 1.6, "ε2": 3.5}, "dip_in_reflectance": {"wavelength_nm": 610, "reflectance_percent": 18}, "interband_ε2": {"0.5 eV": 33, "0.75 eV": 16, "1 eV": 17, "1.25 eV": 8.9, "1.5 eV": 5.1, "2 eV": 3.3, "3 eV": 5.5, "5 eV": 8.9}, "colour_CIELAB": {"L*": 51, "a*": 4, "b*": -9, "C*": 10}, "sunlight_absorbed_by_an_opaque_piece_percent": 56, "daylight_through_a_10_nm_film_percent": 68, "width_of_hyperbolic_range_eV": 0.0, "absorption_of_a_small_sphere_in_water_um2_per_um3": {"400 to 700 nm": 14, "700 to 1350 nm": 18}, "mean_interband_ε2_from_800_to_2500_nm": 14}, "ground_state": {"method": "r²SCAN", "program": "dft", "energy_above_hull_meV_per_atom": 1, "magnetic_order": "none"}, "notes_on_the_results": {"notes": ["The free electrons' plasma energy is 3.71 eV (4.0 along b, 3.9 nearly perpendicular to the bc plane and 3.2 at 5° from c). The plasmon is given for light polarised in the direction in which the crystal conducts best. That polarisation's ε₁ first rises through zero at 1.81 eV, but with an ε₂ of 3.0 that is too damped to count as a plasmon. With such a loss a zero counts only if its width is under a fifth of its energy, and this one's width is 0.55 eV. The lowest zero that is sharp, or has little loss, is the plasmon at 18.23 eV.", "Up to 8 eV, the mean ε₂ of the transitions between bands has a local peak of 9.1 at 5.3 eV. For light polarised in the direction in which the crystal conducts best, the ε₂ of the transitions between bands is already over 1 at 0.3 eV, the lowest energy that is looked at, so no onset is given. A clear window, in which it stays under 1 just above the plasmon, is looked for only where the plasmon lies under 5 eV.", "At 633 nm, depending on the polarisation, the reflectance runs from 15 to 25%, a contrast of 9 points by the unrounded values.", "Between 0.5 and 5 eV, a small sphere of it in water absorbs with its most prominent peak at 1.60 eV, where its cross-section for each volume is 39 μm² per μm³ and ε is −2.8 + 3.5i for the polarisation that absorbs most. The sphere's plasmon needs ε₁ near −3.5 and a small ε₂.", "From 7.35 eV to 7.74 eV, ε₁ is negative for one polarisation and positive for another, and that is the widest of several such stretches. But to count as hyperbolic it has to be larger in size than ε₂ in both, and no such range is 0.05 eV wide. Within that stretch it comes nearest at 7.59 eV, where ε is −0.38 + 6.7i along c and 0.33 + 6.1i perpendicular to the bc plane."]}, "run_times": {"this_property": ["r²SCAN single point with independent-particle optics (12 atoms, 256 k-points, 128-point k-mesh for the optics, 170 bands, k·p interpolation between the k-points): 70 s on 16 vCPUs (AMD EPYC)."]}}